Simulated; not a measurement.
{"formula": "Hf6Ru5Ir", "space_group": "Immm", "property": "Mössbauer parameters", "of": {"nucleus": "99Ru"}, "method": {"name": "r²SCAN", "program": "dft", "known_error": "In our tests its isomer shifts missed 11 measured ones by 0.06 mm/s on average, of a range of 1.9."}, "notes": ["The parameters are for atoms at rest. Velocities are for the γ ray of 89.4 keV. The coupling is eQVzz, for the excited level's tabulated quadrupole moment Q of +231 mb (Stone, IAEA, INDC(NDS)-0833, 2021). A site's number counts its element's sites in the structure's order.", "The isomer shift is against Ru metal, from the density at the nucleus by a straight line that is fitted to the measured shifts of 11 sites. Four of those are complex ions, which we calculated in salts of our own choice. We haven't compared this nucleus's calculated couplings with measured ones.", "Spin–orbit coupling is left out, which can move the gradients at and beside Hf and Ir. In our tests it moved some heavy elements' by next to nothing, and Bi's in Bi₂Se₃ by over half.", "Where the asymmetry is near 1, the signs and Vzz's axis say little."], "structure": {"cell": {"a": 4.565, "b": 6.492, "c": 13.695}, "sites": [["Hf", "4g", 0, 0.2475, 0], ["Hf", "8l", 0, 0.2512, 0.3326], ["Ru", "2b", 0, 0.5, 0.5], ["Ru", "4i", 0, 0, 0.1668], ["Ru", "4j", 0.5, 0, 0.3339], ["Ir", "2c", 0.5, 0.5, 0]], "relaxed_in": "r²SCAN", "starting_structure": "a calculated one from the Alexandria database"}, "values": {"sites": {"Ru1": {"isomer_shift_mm_per_s": -0.13, "quadrupole_coupling_mm_per_s": 0.26, "Vzz_1e21_V_per_m2": 3.37, "asymmetry": 0.13, "Vzz_axis": "along b"}, "Ru2": {"isomer_shift_mm_per_s": -0.1, "quadrupole_coupling_mm_per_s": 0.01, "Vzz_1e21_V_per_m2": 0.112, "asymmetry": 0.81, "Vzz_axis": "along b"}, "Ru3": {"isomer_shift_mm_per_s": -0.13, "quadrupole_coupling_mm_per_s": -0.11, "Vzz_1e21_V_per_m2": -1.37, "asymmetry": 0.1, "Vzz_axis": "along b"}}, "mean_isomer_shift_mm_per_s": -0.12}, "ground_state": {"method": "r²SCAN", "program": "dft", "energy_above_hull_meV_per_atom": 16, "magnetic_order": "none"}, "notes_on_the_results": {"notes": ["By Löwdin's projections, Ru1's d orbitals hold 7.44 electrons, and dxy + dx²−y² − (dxz + dyz)/2 − dz² is −0.02, with z along the axis of Vzz; Ru2's d orbitals hold 7.42 electrons, and dxy + dx²−y² − (dxz + dyz)/2 − dz² is 0.00, with z along the axis of Vzz; Ru3's d orbitals hold 7.43 electrons, and dxy + dx²−y² − (dxz + dyz)/2 − dz² is 0.00, with z along the axis of Vzz. These counts move charge from anions to cations, so they compare only between sites with like neighbours, and to about 0.03 electron. A positive imbalance makes Vzz more positive, but uneven p orbitals, which aren't counted, often outweigh it."]}, "run_times": {"this_property": ["r²SCAN single point with electric field gradients, 2 runs (12 atoms): 16 s (480 k-points) and 25 s (960 k-points) on 16 vCPUs (AMD EPYC).", "r²SCAN single point (12 atoms, 480 k-points): 21 s on 16 vCPUs (Intel Xeon).", "Together these used 17 vCPU-minutes."]}}